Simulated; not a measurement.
{"formula": "Sn3(PO4)F3", "space_group": "R3", "property": "Bader charges", "method": {"name": "r²SCAN, with Bader's analysis of the density", "program": "our DFT code", "known_error": "In our tests on over 100 crystals, our DFT code's and VASP's mean charges of an element differed by 0.01 e in the median, and by about 0.3 e at most, in perchlorates, where our DFT code's match a calculation with all the electrons."}, "notes": ["A Bader charge is not an oxidation state: in a salt it's usually smaller, and in an alloy it also counts how the atoms share the space.", "Our own script averages the atoms' charges, and gives any maximum of the density on a bond between two like atoms of a non-metal or metalloid to those atoms.", "The values leave out spin–orbit coupling.", "The remaining notes are on the crystal's structure and ground state.", "The gap in r²SCAN is typically 20 to 30% too narrow, by our tests."], "values": {"mean_charges_e": {"Sn": 1.55, "P": 3.87, "O": -1.53, "F": -0.8}, "mean_basin_volumes_Å3": {"Sn": 26.3, "P": 2.8, "O": 15.7, "F": 15.6}}, "structure": {"cell": {"a": 11.954, "c": 4.64}, "sites": [["Sn", "9b", 0.0961, 0.5487, 0], ["P", "3a", 0, 0, 0.8363], ["O", "3a", 0, 0, 0.5009], ["O", "9b", 0.0851, 0.9445, 0.9358], ["F", "9b", 0.1317, 0.3967, 0.0547]], "relaxed_in": "r²SCAN", "starting_structure": "a measured one from the Crystallography Open Database"}, "ground_state": {"method": "r²SCAN", "program": "our DFT code", "energy_above_hull_meV_per_atom": 0, "magnetic_order": "none"}, "run_times": {"this_property": ["Our DFT code, r²SCAN single point with Bader charges (11 atoms, 200 k-points): 25 s on 4 vCPUs (Intel Xeon)."]}}